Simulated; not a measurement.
{"material": "KTa₀.₂₅Sb₀.₇₅O₃/LaAl₀.₂₅In₀.₇₅O₃ on LaAl₀.₂₅In₀.₇₅O₃(001)", "family": "junctions of perovskite oxides", "design": {"substrate": "LaAl0.25In0.75O3", "face": "001", "first": "KTa0.25Sb0.75O3", "second": "LaAl0.25In0.75O3"}, "junction": "KTa₀.₂₅Sb₀.₇₅O₃/LaAl₀.₂₅In₀.₇₅O₃ on LaAl₀.₂₅In₀.₇₅O₃(001)", "structure": "perovskite", "substrate": "LaAl₀.₂₅In₀.₇₅O₃", "face": "(001)", "method": {"program": "dft", "version": "0.2.0 for most permittivities and relaxations of superlattices", "settings": "PAW at 520 eV. Each layer is relaxed in r²SCAN as a strained bulk crystal. Its band edges are those of a dielectric-dependent hybrid, which is PBE0 with its share of exact exchange set once to the inverse of the layer's electronic permittivity in r²SCAN. r²SCAN adds the shifts from a finer k-mesh and from spin–orbit coupling. The potentials at the atoms of an r²SCAN superlattice line up the two layers, whose middles are held while the interfaces relax, and the barriers are the mean of its two interfaces'."}, "check_against_measurements": {"summary": "The barrier for holes was compared with five measured junctions (Schafranek et al., 2011; Treske et al., 2015; Baniecki et al., 2017; Kim et al., 2019; Hoffmann et al., 2026), which are too few for a verdict. Two of the five are photoemission values that their authors think 0.3 and 0.4 eV too small, and two more junctions were left out since laboratories disagree. Its mean error was 0.58 eV in a value, more than the measured values' mean size of 0.34 eV, and 0.43 eV in a change between two junctions, which beats predicting no change (0.73 eV) only through one of the five. Two barriers calculated as 1.1 eV were measured as 0.16 and 0.30 eV, and one calculated as −0.54 eV as 0.15 eV. HSE06, which hadn't been chosen beforehand, did better on the same five, with 0.37 eV in a value and 0.16 eV in a change. The barrier for electrons did worse than predicting no change, with a mean error of 1.2 eV on six junctions, whose values were derived from valence offsets and gaps, or from tunnelling fits that their authors call underestimates (Kim et al., 2017 and 2019; Cho et al., 2021). Alloys and the gaps are unchecked.", "properties": {"barrier for holes": {"bar": "missed, with too few cases, an error in a change of 0.43 eV, against a bar of 0.35 and 0.73 for predicting no change, and an error in a value of 0.58 eV, against a bar of 0.17", "least_change_taken_as_resolved": "0.75 eV"}}, "failed": {"barrier for electrons": "an error in a change of 0.83 eV, against a bar of 0.13 and 0.27 for predicting no change"}}, "warnings": "An alloy is one small ordered cell, the interfaces are undoped, and the atoms don't vibrate. Whether a layer could be grown, or would relax its strain, separate or take another structure, is untested. Each bulk layer keeps a centre of inversion, so a ferroelectric is calculated unpolarised. The superlattice's free planes can polarise. In five junctions with a titanate, barring their moves in the plane changed the r²SCAN line-up by up to 0.05 eV. Relaxed in the DFT code's r²SCAN, eleven alloys' lattice constants lay from 0.1% below to 0.8% above the interpolated ones, so an alloy's strains can be out by that much. Two B cations in equal amounts are in rock-salt order, whose gap may be far from a random alloy's. The layers share an AO plane at one interface and a BO₂ plane at the other, and the barriers are the mean of the two. Those planes leave no charge even where the cations' valences differ, so any electron gas is left out.", "definitions": "The barrier for electrons is the second layer's conduction edge less the first's, and that for holes is the first's valence edge less the second's. Of the four methods, the last is the result, and the only one that the check against measurements speaks of. The substrate only sets the lattice in the plane. Strain is positive under tension, against a lattice that in an alloy is interpolated linearly between calculated ones.", "barriers_from_the_first_layer_into_the_second_eV": {"r²SCAN": {"electrons": 3.154, "holes": -0.311}, "HSE06": {"electrons": 3.212, "holes": -0.484}, "dielectric-dependent hybrid": {"electrons": 3.199, "holes": -0.489}, "that hybrid with spin–orbit coupling": {"electrons": 3.195, "holes": -0.495}}, "calculated_alignment": "staggered (type II)", "layers": [{"material": "KTa₀.₂₅Sb₀.₇₅O₃", "is_an_ordered_model_of_an_alloy": true, "strains_along_the_cell_vectors_in_the_plane_percent": [1.85, 1.85], "principal_strains_in_the_plane_percent": [1.85, 1.85], "strain_along_the_growth_percent": -0.76, "mean_bonds_A": {"Ta–O": 2.004, "Sb–O": 2.005}, "mean_B_O_B_angles_degrees": {"in the plane": 180.0, "across the plane": 180.0}, "electronic_permittivity_r2scan": 4.36, "share_of_exact_exchange": 0.229, "orbitals_of_the_edges_r2scan": {"valence": {"O 2p": 1.0}, "conduction": {"O 2s": 0.195, "O 2p": 0.243, "Ta 6s": 0.036, "Sb 5s": 0.502, "K 4s": 0.014}}, "gap_eV": {"r²SCAN": 1.083, "HSE06": 2.047, "dielectric-dependent hybrid": 2.575, "that hybrid with spin–orbit coupling": 2.585}, "structure_before_relaxing_A": {"symbols": ["O", "O", "O", "O", "O", "O", "O", "O", "O", "O", "O", "O", "Ta", "Sb", "Sb", "Sb", "K", "K", "K", "K"], "cell": [[5.72, 0.0, 0.0], [0.0, 5.72, 0.0], [0.0, 0.0, 7.855042]], "positions": [[1.287, 1.573, -0.196382], [4.147, 1.287, 0.196382], [1.573, 4.433, -0.196382], [4.433, 4.147, 0.196382], [0.285992, 0.0, 1.963761], [2.574008, 2.86, 1.963761], [1.287, 1.573, 4.123903], [4.147, 1.287, 3.73114], [1.573, 4.433, 4.123903], [4.433, 4.147, 3.73114], [-0.285992, 0.0, 5.891282], [3.145992, 2.86, 5.891282], [0.0, 0.0, 0.0], [2.86, 2.86, 0.0], [0.0, 0.0, 3.927521], [2.86, 2.86, 3.927521], [2.86, 0.0, 1.963761], [0.0, 2.86, 1.963761], [2.86, 0.0, 5.891282], [0.0, 2.86, 5.891282]]}, "structure_after_relaxing_A": {"symbols": ["O", "O", "O", "O", "O", "O", "O", "O", "O", "O", "O", "O", "Ta", "Sb", "Sb", "Sb", "K", "K", "K", "K"], "cell": [[5.72, 0.0, 0.0], [0.0, 5.72, 0.0], [3e-06, -3.4e-05, 7.881463]], "positions": [[1.427539, 1.427471, 7.881393], [4.292476, 1.427518, 4.7e-05], [1.427526, 4.292449, 7.881416], [4.292464, 4.292496, 7e-05], [5.3e-05, 8e-06, 1.974356], [2.859834, 2.859971, 1.973129], [1.430927, 1.430863, 3.940834], [4.289142, 1.43091, 3.940668], [1.43086, 4.289057, 3.940795], [4.289076, 4.289103, 3.940629], [5.71995, -4.2e-05, 5.907107], [2.860169, 2.859995, 5.908334], [0.0, 0.0, 0.0], [2.86, 2.86, 0.0], [1e-06, -1.7e-05, 3.940732], [2.860001, 2.859983, 3.940732], [2.859977, -2e-06, 1.981011], [-1.7e-05, 2.859985, 1.98098], [2.860026, -3.2e-05, 5.900452], [2e-05, 2.859982, 5.900483]]}}, {"material": "LaAl₀.₂₅In₀.₇₅O₃", "is_an_ordered_model_of_an_alloy": true, "strains_along_the_cell_vectors_in_the_plane_percent": [0.0, 0.0], "principal_strains_in_the_plane_percent": [0.0, 0.0], "strain_along_the_growth_percent": 0.65, "mean_bonds_A": {"In–O": 2.155, "Al–O": 1.964}, "mean_B_O_B_angles_degrees": {"in the plane": 148.6, "across the plane": 147.7}, "electronic_permittivity_r2scan": 4.42, "share_of_exact_exchange": 0.226, "orbitals_of_the_edges_r2scan": {"valence": {"O 2p": 0.919, "In 4d": 0.062, "La 5d": 0.008, "La 4f": 0.008}, "conduction": {"O 2s": 0.253, "O 2p": 0.153, "In 5s": 0.317, "Al 3s": 0.026, "La 5s": 0.022, "La 6s": 0.205, "La 5d": 0.007, "La 4f": 0.016}}, "gap_eV": {"r²SCAN": 3.927, "HSE06": 4.775, "dielectric-dependent hybrid": 5.285, "that hybrid with spin–orbit coupling": 5.284}, "structure_before_relaxing_A": {"symbols": ["O", "O", "O", "O", "O", "O", "O", "O", "O", "O", "O", "O", "In", "In", "In", "Al", "La", "La", "La", "La"], "cell": [[5.72, 0.0, 0.0], [0.0, 5.72, 0.0], [0.0, 0.0, 8.089]], "positions": [[1.287, 1.573, -0.202233], [4.147, 1.287, 0.202233], [1.573, 4.433, -0.202233], [4.433, 4.147, 0.202233], [0.285989, 0.0, 2.02225], [2.574011, 2.86, 2.02225], [1.287, 1.573, 4.246733], [4.147, 1.287, 3.842267], [1.573, 4.433, 4.246733], [4.433, 4.147, 3.842267], [-0.285989, 0.0, 6.06675], [3.145989, 2.86, 6.06675], [0.0, 0.0, 0.0], [2.86, 2.86, 0.0], [0.0, 0.0, 4.0445], [2.86, 2.86, 4.0445], [2.86, 0.0, 2.02225], [0.0, 2.86, 2.02225], [2.86, 0.0, 6.06675], [0.0, 2.86, 6.06675]]}, "structure_after_relaxing_A": {"symbols": ["O", "O", "O", "O", "O", "O", "O", "O", "O", "O", "O", "O", "In", "In", "In", "Al", "La", "La", "La", "La"], "cell": [[5.72, 0.0, 0.0], [0.0, 5.72, 0.0], [0.030666, 0.016403, 8.141482]], "positions": [[1.149659, 1.761294, 7.660545], [3.969048, 1.118419, 0.443718], [1.781618, 4.617984, 7.697764], [4.601007, 3.975109, 0.480937], [0.579841, 0.19339, 2.054926], [2.321046, 3.031358, 2.189291], [1.333818, 1.729078, 4.46323], [4.00277, 1.306017, 3.6671], [1.747897, 4.430386, 4.474382], [4.416848, 4.007326, 3.678252], [5.170826, -0.176987, 6.086556], [3.42962, 2.705045, 5.95219], [0.0, -0.0, 0.0], [2.86, 2.86, 0.0], [0.015333, 0.008202, 4.070741], [2.875333, 2.868202, 4.070741], [2.930351, -0.251239, 2.104733], [-0.045152, 2.643764, 2.107269], [2.820316, 0.267643, 6.036749], [0.075819, 3.092639, 6.034213]]}}], "superlattice": {"thicknesses_A": {"KTa₀.₂₅Sb₀.₇₅O₃": 21.7, "LaAl₀.₂₅In₀.₇₅O₃": 26.5}, "atoms_held": [1, 3, 6, 8, 11, 14, 17, 20, 23, 26, 29, 31, 34, 36, 39, 42, 45, 48, 51, 53, 56, 59, 63, 66, 70, 73, 76, 79, 82, 85, 89, 92, 95, 98, 102, 105, 108, 111, 115, 118], "structure_before_relaxing_A": {"symbols": ["O", "O", "O", "O", "O", "O", "O", "O", "O", "O", "O", "O", "O", "O", "O", "O", "O", "O", "O", "O", "O", "O", "O", "O", "O", "O", "O", "O", "O", "O", "O", "O", "O", "Ta", "Ta", "Ta", "Sb", "Sb", "Sb", "Sb", "Sb", "Sb", "Sb", "Sb", "K", "K", "K", "K", "K", "K", "K", "K", "K", "K", "K", "O", "O", "O", "O", "O", "O", "O", "O", "O", "O", "O", "O", "O", "O", "O", "O", "O", "O", "O", "O", "O", "O", "O", "O", "O", "O", "O", "O", "O", "O", "O", "O", "O", "O", "O", "O", "O", "O", "O", "In", "In", "In", "In", "In", "In", "In", "In", "In", "In", "Al", "Al", "Al", "La", "La", "La", "La", "La", "La", "La", "La", "La", "La", "La", "La", "La"], "cell": [[5.72, 0.0, 0.0], [0.0, 5.72, 0.0], [0.099673, 0.053216, 48.13384]], "positions": [[1.527209, 1.480721, 48.13377], [1.427539, 1.427471, 7.881393], [1.427542, 1.427437, 15.762856], [4.292479, 1.427484, 7.88151], [4.292482, 1.42745, 15.762973], [1.527196, 4.345699, 48.133793], [1.427526, 4.292449, 7.881416], [1.427529, 4.292415, 15.762879], [4.292467, 4.292462, 7.881533], [4.29247, 4.292428, 15.762996], [5.720053, 5.720008, 1.974356], [5.720056, 5.719974, 9.855819], [5.720059, 5.71994, 17.737282], [2.859834, 2.859971, 1.973129], [2.859837, 2.859937, 9.854592], [2.85984, 2.859903, 17.736055], [1.430927, 1.430863, 3.940834], [1.43093, 1.430829, 11.822297], [1.430933, 1.430795, 19.70376], [4.289142, 1.43091, 3.940668], [4.289145, 1.430876, 11.822131], [4.289148, 1.430842, 19.703594], [1.43086, 4.289057, 3.940795], [1.430863, 4.289023, 11.822258], [1.430866, 4.288989, 19.703721], [4.289076, 4.289103, 3.940629], [4.289079, 4.289069, 11.822092], [4.289082, 4.289035, 19.703555], [5.71995, 5.719958, 5.907107], [5.719953, 5.719924, 13.78857], [2.860169, 2.859995, 5.908334], [2.860172, 2.859961, 13.789797], [2.860175, 2.859927, 21.67126], [0.0, -0.0, -0.0], [5.720003, 5.719966, 7.881463], [5.720006, 5.719932, 15.762926], [2.860003, 2.859966, 7.881463], [2.860006, 2.859932, 15.762926], [5.720001, 5.719983, 3.940732], [5.720004, 5.719949, 11.822195], [5.720007, 5.719915, 19.703658], [2.860001, 2.859983, 3.940732], [2.860004, 2.859949, 11.822195], [2.860007, 2.859915, 19.703658], [2.859977, 5.719998, 1.981011], [2.85998, 5.719964, 9.862474], [2.859983, 5.71993, 17.743937], [5.719983, 2.859985, 1.98098], [5.719986, 2.859951, 9.862443], [5.719989, 2.859917, 17.743906], [2.860026, 5.719968, 5.900452], [2.860029, 5.719934, 13.781915], [5.72002, 2.859982, 5.900483], [5.720023, 2.859948, 13.781946], [5.720026, 2.859914, 21.663409], [1.126668, 1.748898, 23.228457], [1.157334, 1.765301, 31.369939], [1.188, 1.781704, 39.511421], [3.976723, 1.122426, 24.153112], [4.007389, 1.138829, 32.294594], [4.038055, 1.155232, 40.436076], [3.969048, 1.118419, 0.443718], [1.758627, 4.605588, 23.265676], [1.789293, 4.621991, 31.407158], [1.819959, 4.638394, 39.54864], [4.608682, 3.979116, 24.190331], [4.639348, 3.995519, 32.331813], [4.670014, 4.011922, 40.473295], [4.601007, 3.975109, 0.480937], [0.587516, 0.197397, 25.76432], [0.618182, 0.2138, 33.905802], [0.648848, 0.230203, 42.047284], [2.328721, 3.035365, 25.898685], [2.359387, 3.051768, 34.040167], [2.390053, 3.068171, 42.181649], [1.341493, 1.733085, 28.172624], [1.372159, 1.749488, 36.314106], [1.402825, 1.765891, 44.455588], [4.010445, 1.310024, 27.376494], [4.041111, 1.326427, 35.517976], [4.071777, 1.34283, 43.659458], [1.755572, 4.434393, 28.183776], [1.786238, 4.450796, 36.325258], [1.816904, 4.467199, 44.46674], [4.424523, 4.011333, 27.387646], [4.455189, 4.027736, 35.529128], [4.485855, 4.044139, 43.67061], [5.147835, 5.530617, 21.654468], [5.178501, 5.54702, 29.79595], [5.209167, 5.563423, 37.937432], [5.239833, 5.579826, 46.078914], [3.437295, 2.709052, 29.661584], [3.467961, 2.725455, 37.803066], [3.498627, 2.741858, 45.944548], [5.727675, 5.724007, 23.709394], [5.758341, 5.74041, 31.850876], [5.789007, 5.756813, 39.992358], [2.867675, 2.864007, 23.709394], [2.898341, 2.88041, 31.850876], [2.929007, 2.896813, 39.992358], [2.86, 2.86, 0.0], [5.743008, 5.732209, 27.780135], [5.773674, 5.748612, 35.921617], [5.80434, 5.765015, 44.063099], [2.883008, 2.872209, 27.780135], [2.913674, 2.888612, 35.921617], [2.94434, 2.905015, 44.063099], [2.938026, 5.472768, 25.814127], [2.968692, 5.489171, 33.955609], [2.999358, 5.505574, 42.097091], [5.682523, 2.647771, 25.816663], [5.713189, 2.664174, 33.958145], [5.743855, 2.680577, 42.099627], [2.797325, 0.255247, 21.604661], [2.827991, 0.27165, 29.746143], [2.858657, 0.288053, 37.887625], [2.889323, 0.304456, 46.029107], [0.083494, 3.096646, 29.743607], [0.11416, 3.113049, 37.885089], [0.144826, 3.129452, 46.026571]]}, "structure_after_relaxing_A": {"symbols": ["O", "O", "O", "O", "O", "O", "O", "O", "O", "O", "O", "O", "O", "O", "O", "O", "O", "O", "O", "O", "O", "O", "O", "O", "O", "O", "O", "O", "O", "O", "O", "O", "O", "Ta", "Ta", "Ta", "Sb", "Sb", "Sb", "Sb", "Sb", "Sb", "Sb", "Sb", "K", "K", "K", "K", "K", "K", "K", "K", "K", "K", "K", "O", "O", "O", "O", "O", "O", "O", "O", "O", "O", "O", "O", "O", "O", "O", "O", "O", "O", "O", "O", "O", "O", "O", "O", "O", "O", "O", "O", "O", "O", "O", "O", "O", "O", "O", "O", "O", "O", "O", "In", "In", "In", "In", "In", "In", "In", "In", "In", "In", "Al", "Al", "Al", "La", "La", "La", "La", "La", "La", "La", "La", "La", "La", "La", "La", "La"], "cell": [[5.72, 0.0, 0.0], [0.0, 5.72, 0.0], [0.099673, 0.053216, 48.13384]], "positions": [[1.314319, 1.55195, 47.646358], [1.427539, 1.427471, 7.881393], [1.417842, 1.43354, 15.727435], [4.292479, 1.427484, 7.88151], [4.28299, 1.435375, 15.788485], [1.601115, 4.562913, 47.643101], [1.427526, 4.292449, 7.881416], [1.41651, 4.296483, 15.724964], [4.292467, 4.292462, 7.881533], [4.282345, 4.296479, 15.786547], [5.84251, 5.73829, 1.932902], [5.720056, 5.719974, 9.855819], [5.809268, 5.726018, 17.719547], [2.736622, 2.863609, 2.02806], [2.859837, 2.859937, 9.854592], [2.700795, 2.875892, 17.721323], [1.418934, 1.414987, 4.003888], [1.43093, 1.430829, 11.822297], [1.434594, 1.420054, 19.861006], [4.298062, 1.41835, 3.905323], [4.289145, 1.430876, 11.822131], [4.226156, 1.395995, 19.540639], [1.411086, 4.299895, 3.998387], [1.430863, 4.289023, 11.822258], [1.502057, 4.398922, 19.876663], [4.298148, 4.304094, 3.89999], [4.289079, 4.289069, 11.822092], [4.284006, 4.301843, 19.534689], [5.69455, 5.719707, 5.928192], [5.719953, 5.719924, 13.78857], [2.891885, 2.862815, 5.902519], [2.860172, 2.859961, 13.789797], [3.077193, 2.786441, 21.570826], [-0.073276, 0.004667, -0.009125], [5.720003, 5.719966, 7.881463], [5.726661, 5.723279, 15.748628], [2.860003, 2.859966, 7.881463], [2.849112, 2.865373, 15.749678], [5.725859, 5.720267, 3.953428], [5.720004, 5.719949, 11.822195], [5.679143, 5.738519, 19.673989], [2.84359, 2.859704, 3.933919], [2.860004, 2.859949, 11.822195], [2.879854, 2.90045, 19.670733], [2.855526, 5.708899, 2.007245], [2.85998, 5.719964, 9.862474], [2.835138, 5.732895, 17.69781], [5.699836, 2.842981, 2.013182], [5.719986, 2.859951, 9.862443], [5.709951, 2.861941, 17.715614], [2.865256, 5.719623, 5.901691], [2.860029, 5.719934, 13.781915], [5.712343, 2.860154, 5.901946], [5.720023, 2.859948, 13.781946], [5.738113, 2.944982, 21.731774], [1.278625, 1.62056, 23.46277], [1.157334, 1.765301, 31.369939], [1.187544, 1.788825, 39.518261], [4.024404, 1.075831, 24.006676], [4.007389, 1.138829, 32.294594], [4.048692, 1.165184, 40.449677], [4.162259, 1.196898, -0.04238], [1.904184, 4.660387, 23.476962], [1.789293, 4.621991, 31.407158], [1.828365, 4.644552, 39.559111], [4.611224, 3.997246, 24.262521], [4.639348, 3.995519, 32.331813], [4.667355, 4.021035, 40.491799], [4.560176, 4.137418, -0.02818], [0.581002, 0.16135, 25.820416], [0.618182, 0.2138, 33.905802], [0.655814, 0.234225, 42.031292], [2.374068, 3.027454, 25.965962], [2.359387, 3.051768, 34.040167], [2.401591, 3.062617, 42.18125], [1.359794, 1.730478, 28.190844], [1.372159, 1.749488, 36.314106], [1.388523, 1.761153, 44.433443], [4.033451, 1.309045, 27.388731], [4.041111, 1.326427, 35.517976], [4.063773, 1.316569, 43.691075], [1.780494, 4.433964, 28.210172], [1.786238, 4.450796, 36.325258], [1.812936, 4.468139, 44.43989], [4.457665, 3.994342, 27.423274], [4.455189, 4.027736, 35.529128], [4.501705, 4.031654, 43.710988], [5.3744, 5.716551, 21.577732], [5.180155, 5.545597, 29.813349], [5.209167, 5.563423, 37.937432], [5.366438, 5.675337, 46.082634], [3.451369, 2.703301, 29.681143], [3.467961, 2.725455, 37.803066], [3.408856, 2.773354, 45.903896], [5.793088, 5.664487, 23.746724], [5.758341, 5.74041, 31.850876], [5.790446, 5.758384, 39.984661], [2.884507, 2.851817, 23.829847], [2.898341, 2.88041, 31.850876], [2.93425, 2.89795, 39.986709], [2.845418, 2.89535, -0.057927], [5.752425, 5.722871, 27.810452], [5.773674, 5.748612, 35.921617], [5.824361, 5.749011, 44.040232], [2.919209, 2.875783, 27.811154], [2.913674, 2.888612, 35.921617], [2.913559, 2.899864, 44.058214], [2.95667, 5.484056, 25.821159], [2.968692, 5.489171, 33.955609], [3.004563, 5.501707, 42.091535], [5.74715, 2.630413, 25.835867], [5.713189, 2.664174, 33.958145], [5.74718, 2.674722, 42.102582], [2.824906, 0.232558, 21.834629], [2.834206, 0.270941, 29.75156], [2.858657, 0.288053, 37.887625], [2.911989, 0.271182, 46.005998], [0.094473, 3.095307, 29.740646], [0.11416, 3.113049, 37.885089], [0.083698, 3.066422, 46.03195]]}}, "run_times": ["r²SCAN relaxation of a strained layer in the DFT code, 4 runs (20 atoms): 38 to 69 s each on 16 vCPUs (AMD EPYC).", "r²SCAN bands and permittivity of a strained layer in the DFT code, 2 runs (20 atoms): 58 to 143 s each on 16 vCPUs (AMD EPYC, Intel Xeon).", "r²SCAN, HSE06, dielectric-dependent hybrid and spin–orbit levels of a strained layer in the DFT code, 2 runs (20 atoms): 192 to 224 s each on 16 vCPUs (AMD EPYC, Intel Xeon).", "r²SCAN relaxation of the superlattice (120 atoms): 293 s on 16 vCPUs (Intel Xeon)."]}